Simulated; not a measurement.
{"formula": "Na3MnCl6", "space_group": "P2_1/c", "property": "refractive index and optical absorption", "method": {"name": "r²SCAN+U by independent particles, moved to HSE06's gap, without excitons, local fields, phonons or spin–orbit coupling", "program": "dft", "known_error": "We have no test on magnets, and in our tests on 54 other crystals with direct gaps over 1.2 eV, it missed the refractive index measured below the gap by 3% on average."}, "notes": ["The onsets share the error of HSE06's gap. In our tests on 44 magnetic insulators of 3d metals, HSE06 missed the measured gap, mostly an edge of absorption, by 0.7 eV on average, and was usually too wide.", "The remaining notes are on the crystal's structure and ground state.", "In our tests on five chlorides and bromides, the gap in r²SCAN with a U was up to 1.5 eV too narrow.", "r²SCAN+U can choose the wrong magnetic order, or give one to a crystal that really has none."], "caution": "Some of these results are doubtful; see the notes after them.", "structure": {"cell": {"a": 6.559, "b": 7.207, "c": 11.36, "beta": 121.95}, "sites": [["Na", "2a", 0, 0, 0], ["Na", "4e", 0.1956, 0.0878, 0.7382], ["Mn", "2d", 0.5, 0, 0.5], ["Cl", "4e", 0.1625, 0.1679, 0.4529], ["Cl", "4e", 0.2406, 0.7002, 0.4144], ["Cl", "4e", 0.4147, 0.0587, 0.2765]], "relaxed_in": "r²SCAN+U (U = 1.7 eV on Mn)", "starting_structure": "a calculated one from the Alexandria database"}, "values": {"refractive_index_at_long_wavelengths": 1.8, "electronic_permittivity": 3.25, "refractive_index_at_589_nm": 1.85, "refractive_index_at_589_nm_by_polarisation": {"along b": 1.67, "at 46° from a": 1.87, "at 14° from c": 1.98}, "birefringence_at_long_wavelengths": 0.146, "birefringence_at_589_nm": 0.311, "abbe_number": null, "onset_of_direct_absorption_at_1_per_μm_eV": 1.91, "onset_above_band_gap_eV": 0.03, "onset_of_direct_absorption_at_10_per_μm_eV": 2.51, "direct_absorption_at_589_nm_per_μm": 0.12, "efficiency_of_an_ideal_solar_cell_0.5_μm_thick_by_direct_absorption_percent": 15.7}, "ground_state": {"method": "r²SCAN+U", "program": "dft", "energy_above_hull_meV_per_atom": 18, "magnetic_order": "ferromagnetic", "kind_of_order_is_decided_in_this_method": false}, "notes_on_the_results": {"notes": ["Every transition is moved up by 1.08 eV, which makes the least direct gap 1.88 eV, as in HSE06. That is also its band gap.", "The transition across r²SCAN+U's least direct gap, at Γ, is forbidden or nearly so: its Kane energy 2|p|²/m is under 0.01 eV. No transition at that point up to 3.0 eV higher has a mean Kane energy of 1 eV.", "The polarisations' onsets lie close together: their spread, from where one reaches 1 per μm to where all do, is 0.06 eV.", "Up to 9 eV, the mean ε₂, smoothed by 0.1 eV, has 6 peaks, of which the lowest in energy and the most prominent are 1.5 at 2.7 eV, 2.9 at 4.9 eV, 1.7 at 6.2 eV and 1.6 at 7.9 eV.", "Light of 589 nm lies above the direct gap, so the index there is the real part of a complex one, which we haven't tested and which can change fast with the wavelength. The mean index rises by 0.0394 from 656 to 486 nm, for an Abbe number of 21.7, which doesn't count, since the crystal absorbs at or near those wavelengths.", "Sunlight (AM1.5G) offers 17.5 mA/cm² above the band gap of 1.88 eV, of which a film 500 nm thick on a mirror, with no reflection at its front, absorbs 10.9. With only the radiative loss of a perfect absorber with that gap, a film's efficiency would be 15.7%. That is as uncertain as the absorption near the edge.", "The shift exceeds the gap that it corrects, so the strength of the absorption near the edge is uncertain. Where that absorption is strong, the index is uncertain too, even at long wavelengths. In a magnet one shift for all transitions is crude, and those within an ion's own shell, which colour many such crystals, are missing.", "The remaining notes are on the crystal's structure and ground state.", "Another structure of this formula, one built by analogy in space group C2/c, lies 6 meV per atom below the crystal.", "The magnetic order is undecided, since the lowest states are too close to rank with confidence."]}, "run_times": {"this_property": ["HSE06 single point with band energies (20 atoms, 24 k-points, bands at 5 k-points, spin-polarised): 26 s on 16 vCPUs (AMD EPYC).", "r²SCAN+U single point with independent-particle optics (20 atoms, 96 k-points, 24-point k-mesh for the optics, 183 bands, k·p interpolation between the k-points, spin-polarised): 30 s on 16 vCPUs (AMD EPYC).", "r²SCAN+U single point with independent-particle optics (20 atoms, 96 k-points, 1 k-point for the optics, 40 empty bands, spin-polarised): 3.0 min on 16 vCPUs (Intel Xeon).", "Together these used 62 vCPU-minutes."]}}